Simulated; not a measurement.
{"formula": "Ge", "space_group": "P6_3/mmc", "property": "Raman spectrum", "method": {"name": "harmonic modes at Γ, from force constants and Raman tensors by perturbation theory in r²SCAN, with Placzek's formula for a powder's areas at 532 nm and 300 K, off resonance", "program": "The DFT code, with our own scripts for the modes, their symmetries and their areas", "known_error": "In our tests on 40 insulators, half of 110 measured Raman lines were met within 1.4%, and nine in ten within 7%."}, "notes": ["Strongest means of largest area. Widths aren't calculated, and a narrow line may stand taller.", "Only a few kinds of bond are examined in naming a mode's motion, so it may also stretch others.", "The k-points can move a metal's low modes far: in our tests a denser mesh raised one by half in one metal, and made a large imaginary one real in another."], "caution": "Some of these results are doubtful; see the notes after them.", "values": {"lines_allowed_by_symmetry": 3, "strongest_line_cm-1": null, "strongest_line_percent_of_area": null, "strongest_line_efficiency_1e-9_per_cm_per_sr": null, "total_efficiency_1e-9_per_cm_per_sr": null, "lines": [{"frequency_cm-1": 281, "symmetry": "E2g", "area_percent_of_strongest": null, "kinetic_energy_and_motion": "stretches Ge–Ge"}, {"frequency_cm-1": 295, "symmetry": "A1g", "area_percent_of_strongest": null, "kinetic_energy_and_motion": "stretches Ge–Ge"}, {"frequency_cm-1": 295, "symmetry": "E1g", "area_percent_of_strongest": null, "kinetic_energy_and_motion": "stretches Ge–Ge"}], "optical_modes_by_where_symmetry_allows_them": {"Raman": "A1g + E1g + E2g", "neither Raman nor infrared": "B1g + B2u + E2u"}, "mean_electronic_permittivity": null}, "structure": {"cell": {"a": 3.996, "c": 6.603}, "sites": [["Ge", "4f", "1/3", "2/3", 0.063]], "relaxed_in": "r²SCAN", "starting_structure": "a calculated one from the Materials Project"}, "ground_state": {"method": "r²SCAN", "program": "dft", "energy_above_hull_meV_per_atom": 16, "magnetic_order": "none"}, "notes_on_the_results": {"notes": ["In r²SCAN the crystal has almost no gap, so any laser would be in resonance.", "In r²SCAN the least direct gap is only 0.10 eV, under our limit of 0.7 eV, below which a response of third order depends strongly on the gap, and may not be converged. So the lines' areas, the permittivity and any longitudinal frequency are unsettled, and nothing that rests on them counts as a value.", "By the unsettled areas, the line of largest area, at 281 cm⁻¹ and of symmetry E2g, has an efficiency of 87319 × 10⁻⁹ per cm and steradian, and 68% of the area of all the lines. Together, they have 127867 × 10⁻⁹ per cm and steradian.", "With a least direct gap of only 0.10 eV in r²SCAN, the Raman strengths are rough, and in our test a gap of 1.2 eV gave ZnO the wrong strongest line. They grow fast as a gap narrows, so any error in the gap shows in them, and a laser of 2.33 eV that is near the real gap, or above it, gives other strengths, by resonance.", "A separate calculation of its harmonic spectrum, by frozen waves, found no imaginary mode at its own wavevectors.", "The remaining notes are on the crystal's structure and ground state.", "Another structure of this formula, a measured one (COD 9011999) in space group Fd-3m, lies 15 meV per atom below the crystal.", "In r²SCAN, a gap as narrow as this crystal's is often half the real one, or less."]}, "run_times": {"this_property": ["r²SCAN DFPT Γ-point phonons with their ground state (4 atoms, 2,890 k-points): 2.0 min on 16 vCPUs (AMD EPYC).", "r²SCAN DFPT Raman tensors and χ⁽²⁾ with their ground state (4 atoms, 144 k-points, 2,025-point k-mesh for the density and further k-points of its own for the field's response): 3.8 min on 16 vCPUs (AMD EPYC).", "Together these used 92 vCPU-minutes."]}}